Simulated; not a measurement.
{"formula": "PaHTeS", "space_group": "R3m", "property": "effective masses", "method": {"name": "r²SCAN+rVV10 without spin–orbit coupling or phonons, as the bare bands' conductivity masses, averaged over each edge's carriers at 300 K", "program": "The DFT code and BoltzTraP2 26.3.1"}, "notes": ["A carrier's mass is the harmonic mean over directions.", "The distance to the next band is the least at one k-point, among the states within 0.1 eV of the edge.", "Values are capped at 50 mₑ. A heavier mass is only rough, and the interpolation's noise can make it far too light.", "In reality an actinide's 5f bands are much changed by spin–orbit coupling and by correlation, which are left out, so the figures for any edge that is made of them are only a rough guide.", "Coordinates of k are in the reciprocal axes of the conventional cell.", "The remaining notes are on the crystal's structure and ground state.", "Few compounds of Pa have been made, so a missing competing phase is likelier than usual.", "Without spin–orbit coupling, a narrow gap in r²SCAN+rVV10 of a compound of Sb, Te, Hg or Tl can be too wide as well as too narrow.", "With spin–orbit coupling a gap in r²SCAN+rVV10 is usually too narrow, so it needn't be nearer the real one than the gap without."], "caution": "Some of these results are doubtful; see the notes after them.", "values": {"electron_mass_mₑ": 11, "electron_masses_by_direction_mₑ": {"in the ab plane": 7.1, "along c": "over 50"}, "electron_density_of_states_mass_mₑ": 19, "effective_density_of_conduction_states_at_300_K_per_cm3": 2.1e+21, "conduction_bottom_at": "near k = (0.33, 0.34, 0.5)", "distance_to_the_next_conduction_band_eV": 0.15, "hole_mass_mₑ": 1.3, "hole_masses_by_direction_mₑ": {"in the ab plane": 1.5, "along c": 1.1}, "hole_density_of_states_mass_mₑ": 3.8, "effective_density_of_valence_states_at_300_K_per_cm3": 1.9e+20, "valence_top_at": "near k = (0.08, 0.08, 0)", "distance_to_the_next_valence_band_eV": 0.17}, "structure": {"cell": {"a": 3.907, "c": 20.263}, "sites": [["Pa", "3a", 0, 0, 0], ["H", "3a", 0, 0, 0.3394], ["Te", "3a", 0, 0, 0.7694], ["S", "3a", 0, 0, 0.5911]], "relaxed_in": "r²SCAN+rVV10", "starting_structure": "a calculated one from the Alexandria database"}, "ground_state": {"method": "r²SCAN+rVV10", "program": "dft", "energy_above_hull_meV_per_atom": 0, "magnetic_order": "none"}, "notes_on_the_results": {"notes": ["The conduction band comes within 0.02 eV of its bottom at a point near k = (0.34, 0.34, 0) too.", "Electrons, whose edge lies at a point near k = (0.33, 0.34, 0.5): 7.11 mₑ in the ab plane and 320 along c, with a harmonic mean of 10.5. Their band comes within 0.02 eV of that edge at a point near k = (0.34, 0.34, 0). Their density-of-states mass, with all bands and valleys, is 18.9 mₑ. At the edge's own wavevector, the next band lies 0.23 eV higher. Among the states within 0.1 eV of the edge, that vertical distance falls to about 0.15 eV."], "on_the_method": {"known_error": "We have no test on bands as narrow as its electrons', whose masses depend strongly on the functional, and whose real carriers often hop as small polarons."}}, "run_times": {"this_property": ["r²SCAN+rVV10 single point with band energies, 7 runs (4 atoms, 108 k-points): from 5 s (bands at 3 k-points) to 12 s (bands at 320 k-points) on 4 vCPUs (AMD EPYC), summing to 63 s.", "BoltzTraP2, band interpolation and Boltzmann transport (4 atoms, 7 bands, 572 irreducible k-points): 33 s on 4 vCPUs (Intel Xeon).", "Together these used 6.4 vCPU-minutes."]}}